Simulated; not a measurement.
{"formula": "La4BiSe3", "space_group": "Pmmm", "property": "plasma frequency and Fermi velocity", "method": {"name": "r²SCAN+rVV10", "program": "The DFT code and BoltzTraP2 26.3.1", "known_error": "In our tests on 28 metals, its plasma frequencies missed the measured ones by 13% in the median and were mostly too high, most of all in the magnets Fe and FeSn, at 1.7 and 2.6 times the measured."}, "notes": ["BoltzTraP2 interpolated the bands from 1008 irreducible k-points. The sums over the Fermi surface are at 300 K, without spin–orbit coupling. The plasma frequency is Drude's, unscreened. All electrons are taken to have one mean free path λ, which isn't calculated. Correlations that make electrons heavier are left out."], "values": {"plasma_frequency_eV": 3.98, "rms_fermi_velocity_1e5_m_per_s": 5.88, "resistivity_times_mean_free_path_1e-16_ohm_m2": 18.8, "lowest_plasma_frequency_eV": 3.1, "highest_plasma_frequency_eV": 4.6, "resistivity_times_mean_free_path_along_best_axis_1e-16_ohm_m2": 14.7, "resistivity_times_mean_free_path_along_worst_axis_1e-16_ohm_m2": 29.3}, "structure": {"cell": {"a": 4.399, "b": 6.237, "c": 8.813}, "sites": [["La", "1a", 0, 0, 0], ["La", "1c", 0, 0, 0.5], ["La", "2t", 0.5, 0.5, 0.2661], ["Bi", "1e", 0, 0.5, 0], ["Se", "1g", 0, 0.5, 0.5], ["Se", "2s", 0.5, 0, 0.2515]], "relaxed_in": "r²SCAN+rVV10", "starting_structure": "a calculated one from the Alexandria database"}, "ground_state": {"method": "r²SCAN+rVV10", "program": "dft", "energy_above_hull_meV_per_atom": 36, "magnetic_order": "none"}, "notes_on_the_results": {"notes": ["The plasma frequency is 4.60 eV along b, 4.11 along a and 3.10 along c, with a root mean square of 3.98. On their own k-mesh, these sums have 0.53 states per eV and atom at the Fermi level.", "The resistivity times λ is 14.7 × 10⁻¹⁶ Ω m² along b, 17.3 along a and 29.3 along c, with a harmonic mean of 18.8."]}, "run_times": {"this_property": ["r²SCAN+rVV10 single point with band energies, 7 runs (8 atoms, 200 k-points): from 9 s (bands at 162 k-points) to 26 s (bands at 1,008 k-points) on 16 vCPUs (AMD EPYC), summing to 1.9 min.", "BoltzTraP2, band interpolation and Boltzmann transport, 4 runs (8 atoms, 5 bands): from 4 s (69 irreducible k-points) to 10 s (1,008 irreducible k-points) on 4 vCPUs (AMD EPYC), summing to 22 s.", "Together these used 32 vCPU-minutes."]}}